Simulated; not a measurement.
{"formula": "LaHfTaO6", "space_group": "P-31c", "property": "infrared spectrum", "method": {"name": "r²SCAN, from the harmonic vibrations at Γ and the Born charges", "program": "dft", "known_error": "In our tests of r²SCAN on 200 measured infrared and Raman lines of 41 crystals, half of the frequencies were within 1.6% and nine in ten within 7%, soft ones worst, but no intensity was compared with a measurement."}, "notes": ["By symmetry, the optical modes are 3A1g + 8Eg, seen in Raman spectra alone; 5A2u + 9Eu, seen in infrared spectra alone; and 4A1u + 5A2g, seen in neither.", "Only a few kinds of bond are examined in naming a mode's motion, so it may also stretch others.", "The lines are at their harmonic, transverse frequencies. Stability away from Γ wasn't calculated. Intensities are areas, averaged over directions and for a mole of the formula as it's written. A relative one has the largest as 100, and is null where symmetry forbids the line. Brackets give the direction of the field that is absorbed. Only the main shares of the kinetic energy are given.", "The values leave out spin–orbit coupling.", "The remaining notes are on the crystal's structure and ground state.", "In a wide-gap oxide of Ti, V, Nb, Ta, Mo or W, the gap in r²SCAN is typically 0 to 15% below the measured edge of absorption, by our tests."], "caution": "Some of these results are doubtful; see the notes after them.", "structure": {"cell": {"a": 5.393, "c": 10.236}, "sites": [["La", "2b", 0, 0, 0], ["Hf", "2c", "1/3", "2/3", 0.25], ["Ta", "2d", "2/3", "1/3", 0.25], ["O", "12i", 0.0122, 0.3745, 0.6424]], "relaxed_in": "r²SCAN", "starting_structure": "a calculated one from the Alexandria database"}, "values": {"infrared_active_lines": 14, "strongest_line_cm-1": 395, "its_intensity_km_per_mol": 3414, "total_intensity_km_per_mol": 10394, "highest_polar_longitudinal_frequency_cm-1": 687, "lines": [{"frequency_cm-1": 70, "symmetry": "Eg", "relative_intensity": null, "raman_active": true, "kinetic_energy": "Hf 41%, Ta 39%, O 19%"}, {"frequency_cm-1": 71, "symmetry": "A2g", "relative_intensity": null, "raman_active": false, "kinetic_energy": "Hf 60%, Ta 39%"}, {"frequency_cm-1": 75, "symmetry": "A2u (∥ c)", "relative_intensity": 0, "raman_active": false, "kinetic_energy": "Hf 56%, Ta 43%"}, {"frequency_cm-1": 92, "symmetry": "Eu (⊥ c)", "relative_intensity": 1, "raman_active": false, "kinetic_energy": "La 96%"}, {"frequency_cm-1": 97, "symmetry": "A2g", "relative_intensity": null, "raman_active": false, "kinetic_energy": "Ta 46%, Hf 32%, O 21%"}, {"frequency_cm-1": 114, "symmetry": "A2u (∥ c)", "relative_intensity": 9, "raman_active": false, "kinetic_energy": "La 62%, O 30%"}, {"frequency_cm-1": 117, "symmetry": "Eu (⊥ c)", "relative_intensity": 15, "raman_active": false, "kinetic_energy": "La 76%"}, {"frequency_cm-1": 171, "symmetry": "Eu (⊥ c)", "relative_intensity": 0, "raman_active": false, "kinetic_energy": "O 89%"}, {"frequency_cm-1": 176, "symmetry": "A1u", "relative_intensity": null, "raman_active": false, "kinetic_energy": "La 98%"}, {"frequency_cm-1": 201, "symmetry": "Eg", "relative_intensity": null, "raman_active": true, "kinetic_energy": "O 61%, Hf 21%, Ta 18%"}, {"frequency_cm-1": 237, "symmetry": "A2u (∥ c)", "relative_intensity": 3, "raman_active": false, "kinetic_energy": "O 76%"}, {"frequency_cm-1": 239, "symmetry": "Eu (⊥ c)", "relative_intensity": 24, "raman_active": false, "kinetic_energy": "Hf 52%, O 27%, Ta 19%"}, {"frequency_cm-1": 251, "symmetry": "Eg", "relative_intensity": null, "raman_active": true, "kinetic_energy": "O 50%, Hf 36%"}, {"frequency_cm-1": 264, "symmetry": "Eu (⊥ c)", "relative_intensity": 83, "raman_active": false, "kinetic_energy": "O 64%, Ta 34%"}, {"frequency_cm-1": 277, "symmetry": "Eg", "relative_intensity": null, "raman_active": true, "kinetic_energy": "O 74%, Ta 26%"}, {"frequency_cm-1": 278, "symmetry": "A1u", "relative_intensity": null, "raman_active": false, "kinetic_energy": "O 99%"}, {"frequency_cm-1": 282, "symmetry": "A2g", "relative_intensity": null, "raman_active": false, "kinetic_energy": "O 90%"}, {"frequency_cm-1": 322, "symmetry": "A1g", "relative_intensity": null, "raman_active": true, "kinetic_energy": "O 100%"}, {"frequency_cm-1": 395, "symmetry": "Eu (⊥ c)", "relative_intensity": 100, "raman_active": false, "kinetic_energy": "O 96%"}, {"frequency_cm-1": 426, "symmetry": "Eg", "relative_intensity": null, "raman_active": true, "kinetic_energy": "O 97%"}, {"frequency_cm-1": 435, "symmetry": "A2u (∥ c)", "relative_intensity": 54, "raman_active": false, "kinetic_energy": "O 80%", "motion": "stretches Hf–O"}, {"frequency_cm-1": 461, "symmetry": "A2g", "relative_intensity": null, "raman_active": false, "kinetic_energy": "O 99%", "motion": "stretches Hf–O"}, {"frequency_cm-1": 474, "symmetry": "A2u (∥ c)", "relative_intensity": 9, "raman_active": false, "kinetic_energy": "O 98%", "motion": "stretches Ta–O"}, {"frequency_cm-1": 478, "symmetry": "Eu (⊥ c)", "relative_intensity": 5, "raman_active": false, "kinetic_energy": "O 100%", "motion": "stretches Hf–O"}, {"frequency_cm-1": 483, "symmetry": "Eg", "relative_intensity": null, "raman_active": true, "kinetic_energy": "O 100%", "motion": "stretches Hf–O"}, {"frequency_cm-1": 517, "symmetry": "Eu (⊥ c)", "relative_intensity": 1, "raman_active": false, "kinetic_energy": "O 100%", "motion": "stretches Ta–O"}, {"frequency_cm-1": 523, "symmetry": "Eg", "relative_intensity": null, "raman_active": true, "kinetic_energy": "O 100%", "motion": "stretches Ta–O"}, {"frequency_cm-1": 565, "symmetry": "Eu (⊥ c)", "relative_intensity": 0, "raman_active": false, "kinetic_energy": "O 99%"}, {"frequency_cm-1": 583, "symmetry": "Eg", "relative_intensity": null, "raman_active": true, "kinetic_energy": "O 99%"}, {"frequency_cm-1": 666, "symmetry": "A1g", "relative_intensity": null, "raman_active": true, "kinetic_energy": "O 100%", "motion": "stretches Hf–O"}, {"frequency_cm-1": 666, "symmetry": "A1u", "relative_intensity": null, "raman_active": false, "kinetic_energy": "O 99%", "motion": "stretches Hf–O"}, {"frequency_cm-1": 669, "symmetry": "A2g", "relative_intensity": null, "raman_active": false, "kinetic_energy": "O 89%", "motion": "stretches Ta–O"}, {"frequency_cm-1": 740, "symmetry": "A1u", "relative_intensity": null, "raman_active": false, "kinetic_energy": "O 99%", "motion": "stretches Ta–O"}, {"frequency_cm-1": 740, "symmetry": "A1g", "relative_intensity": null, "raman_active": true, "kinetic_energy": "O 100%", "motion": "stretches Ta–O"}]}, "ground_state": {"method": "r²SCAN", "program": "dft", "energy_above_hull_meV_per_atom": 49, "magnetic_order": "none"}, "notes_on_the_results": {"notes": ["The second strongest line, at 264 cm⁻¹, is 83% as strong as the strongest, so a small error could make them change places.", "The Born charges, as means over directions and each element's atoms, are 4.63 for La, 4.89 for Hf, 6.25 for Ta and −2.63 for O. A line's dipole needn't follow from the mean Born charges, since their principal values run from 3.19 to 5.74 for Hf, from 4.75 to 7.00 for Ta and from −3.71 to −1.14 for O."]}, "run_times": {"this_property": ["r²SCAN DFPT Γ-point phonons, permittivity and Born charges with their ground state (18 atoms, 48 k-points, further k-points of its own for the field's response): 46 s on 16 vCPUs (Intel Xeon)."]}}